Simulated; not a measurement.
{"series": "Mo adatoms on faces of Rh", "what_changes": "the face", "about": "These values are gathered from the members' own records, and the series may have further members that aren't given here. A pair of members is compared in the methods that have both. The methods disagree on it if two put it in opposite orders, each by more than any stated margin, and it's otherwise too close to tell if one is within that margin. Signs are counted likewise. A percentage is null where the mean size is within the margin. Agreement between methods doesn't show that they're right.", "quantities": [{"quantity": "barrier for hopping, in the easiest direction, in eV", "methods_and_checks": ["Plane-wave PAW in the DFT code. Sites and paths were searched on a learned potential that was corrected to each member's first method, and were converged in every semilocal one, while any hybrid's values are single points. A barrier for hopping is the highest saddle on the lowest route that was found from the adatom's lowest site to a copy of it, less that site's energy. On flat faces, mostly of metals, r²SCAN+rVV10's barriers have a median error of 26% against 87 measurements, which misses our mark of 20%."], "members": [{"member": "Rh(100)", "note": "Its own record lists a doubt.", "r²SCAN+rVV10": 1.274, "PBEsol": 1.277, "RPBE": 1.195}, {"member": "Rh(110)", "note": "Its own record lists a doubt, and the adatom is only metastable on the surface. A rearranged structure has an adsorption energy of -7.19 eV in PBEsol.", "PBEsol": 0.403, "r²SCAN+rVV10": 0.357, "RPBE": 0.36}, {"member": "Rh(111)", "note": "Its own record lists a doubt.", "PBEsol": 0.448, "r²SCAN+rVV10": 0.437, "RPBE": 0.419}], "agreement": {"margin": 0.02, "all methods": {"on_each_member's_sign": {"agree": 3, "disagree": 0}, "on_each_pair's_order": {"agree": 3, "disagree": 0}}, "PBEsol against r²SCAN+rVV10": {"on_each_member's_sign": {"agree": 3, "disagree": 0}, "on_each_pair's_order": {"agree": 3, "disagree": 0}, "mean_difference": 0.02, "mean_absolute_difference_as_percent_of_the_mean_size": 2.9, "mean_absolute_difference_in_changes_between_members_as_percent_of_their_mean_size": 4.7}, "RPBE against r²SCAN+rVV10": {"on_each_member's_sign": {"agree": 3, "disagree": 0}, "on_each_pair's_order": {"agree": 3, "disagree": 0}, "mean_difference": -0.0313, "mean_absolute_difference_as_percent_of_the_mean_size": 4.8, "mean_absolute_difference_in_changes_between_members_as_percent_of_their_mean_size": 8.9}}}, {"quantity": "barrier for exchange with a surface atom, in eV", "methods_and_checks": ["Plane-wave PAW in the DFT code. Sites and paths were searched on a learned potential that was corrected to each member's first method, and were converged in every semilocal one, while any hybrid's values are single points. In an exchange the adatom takes a surface atom's place, and that atom becomes the adatom. On flat faces, mostly of metals, r²SCAN+rVV10's barriers have a median error of 26% against 87 measurements, which misses our mark of 20%."], "members": [{"member": "Rh(100)", "note": "Its own record lists a doubt.", "r²SCAN+rVV10": 0.941, "PBEsol": 1.018, "RPBE": 0.816}, {"member": "Rh(110)", "note": "Its own record lists a doubt, and the adatom is only metastable on the surface. A rearranged structure has an adsorption energy of -7.19 eV in PBEsol.", "PBEsol": 0.446, "r²SCAN+rVV10": 0.345, "RPBE": 0.35}], "agreement": {"margin": 0.02, "all methods": {"on_each_member's_sign": {"agree": 2, "disagree": 0}, "on_each_pair's_order": {"agree": 1, "disagree": 0}}, "PBEsol against r²SCAN+rVV10": {"on_each_member's_sign": {"agree": 2, "disagree": 0}, "on_each_pair's_order": {"agree": 1, "disagree": 0}, "mean_difference": 0.089, "mean_absolute_difference_as_percent_of_the_mean_size": 13.8, "mean_absolute_difference_in_changes_between_members_as_percent_of_their_mean_size": 4.0}, "RPBE against r²SCAN+rVV10": {"on_each_member's_sign": {"agree": 2, "disagree": 0}, "on_each_pair's_order": {"agree": 1, "disagree": 0}, "mean_difference": -0.06, "mean_absolute_difference_as_percent_of_the_mean_size": 10.1, "mean_absolute_difference_in_changes_between_members_as_percent_of_their_mean_size": 21.8}}}, {"quantity": "adsorption energy, in eV", "methods_and_checks": ["Plane-wave PAW in the DFT code. Sites and paths were searched on a learned potential that was corrected to each member's first method, and were converged in every semilocal one, while any hybrid's values are single points. An adsorption energy is from the clean slab and the free atom, and is negative where the atom binds. Against 26 measured adsorption energies of metal atoms, nearly all on metals, r²SCAN+rVV10's median error is 26% (0.53 eV; always guessing the measured median gives 15%), and it binds too strongly in 21. That misses our mark of 10%."], "members": [{"member": "Rh(100)", "note": "Its own record lists a doubt.", "r²SCAN+rVV10": -5.425, "PBEsol": -6.458, "RPBE": -5.06}, {"member": "Rh(110)", "note": "Its own record lists a doubt, and the adatom is only metastable on the surface. A rearranged structure has an adsorption energy of -7.19 eV in PBEsol.", "PBEsol": -6.495, "r²SCAN+rVV10": -5.244, "RPBE": -5.003}, {"member": "Rh(111)", "note": "Its own record lists a doubt.", "PBEsol": -5.668, "r²SCAN+rVV10": -4.524, "RPBE": -4.334}], "agreement": {"margin": 0.02, "all methods": {"on_each_member's_sign": {"agree": 3, "disagree": 0}, "on_each_pair's_order": {"agree": 2, "disagree": 1}}, "PBEsol against r²SCAN+rVV10": {"on_each_member's_sign": {"agree": 3, "disagree": 0}, "on_each_pair's_order": {"agree": 2, "disagree": 1}, "mean_difference": -1.14, "mean_absolute_difference_as_percent_of_the_mean_size": 22.6, "mean_absolute_difference_in_changes_between_members_as_percent_of_their_mean_size": 24.2}, "RPBE against r²SCAN+rVV10": {"on_each_member's_sign": {"agree": 3, "disagree": 0}, "on_each_pair's_order": {"agree": 3, "disagree": 0}, "mean_difference": 0.265, "mean_absolute_difference_as_percent_of_the_mean_size": 5.2, "mean_absolute_difference_in_changes_between_members_as_percent_of_their_mean_size": 19.4}}}]}